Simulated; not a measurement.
{"formula": "K2ReBr2Cl4", "space_group": "C2/m", "property": "altermagnetism and spin splitting", "method": {"name": "r²SCAN+rVV10", "program": "dft", "known_error": "Its classing of a given order agreed with a second analysis for all 137 antiferromagnets in our tests, so it is as sure as the calculated order and structure."}, "notes": ["The values leave out spin–orbit coupling.", "The remaining notes are on the crystal's structure and ground state.", "Without a U, the gap in r²SCAN+rVV10 of a compound with moments on an open d shell can be several times too narrow.", "With spin–orbit coupling a gap in r²SCAN+rVV10 is usually too narrow, so it needn't be nearer the real one than the gap without.", "The magnetic orders were compared without spin–orbit coupling, which is strong on Re, and can change which is lowest.", "r²SCAN+rVV10 can choose the wrong magnetic order, or give one to a crystal that really has none."], "values": {"is_altermagnet": false, "largest_spin_moment_within_a_sphere_μB": 1.82}, "structure": {"cell": {"a": 12.241, "b": 6.957, "c": 7.043, "beta": 124.94}, "sites": [["K", "4i", 0.2492, 0, 0.7693], ["Re", "2a", 0, 0, 0], ["Br", "4i", 0.2485, 0, 0.2964], ["Cl", "8j", 0.0235, 0.2393, 0.788]], "relaxed_in": "r²SCAN+rVV10", "starting_structure": "a calculated one from the Alexandria database"}, "ground_state": {"method": "r²SCAN+rVV10", "program": "dft", "energy_above_hull_meV_per_atom": 3, "magnetic_order": "antiferromagnetic"}, "notes_on_the_results": {"notes": ["In the calculated order, spins are parallel out to 6.96 Å, and opposed in 4/5 of the Re–Re pairs at 7.05 Å and in none at 9.90 Å. The real crystal's pattern can be another.", "It isn't an altermagnet, since a translation takes one spin's atoms to the other's, which makes the two spins' bands the same at every k-point. None of the orders that were searched is one."]}}